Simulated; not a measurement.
{"formula": "Sb", "space_group": "Pm-3m", "property": "optical response and colour of a metal", "method": {"name": "r²SCAN+rVV10", "program": "dft", "known_error": "In our tests on 21 metals, its reflectance near 633 nm missed the measured one by 4 percentage points in the median, but by 19 to 28 in copper, TiN and AuAl₂, and in an earlier test by 38 in VN."}, "notes": ["The spectrum is that of independent particles, without local fields or spin–orbit coupling. The free electrons' damping isn't calculated, but taken as 0.1 eV. The transitions between bands are smeared by 0.1 eV, and their lifetimes, which would smooth peaks and dips, are left out.", "A reflectance is a flat surface's at normal incidence, and the colour is that of its mirror reflection in daylight. They and ε are means over polarisations. The film is free-standing and has that mean ε, and the sunlight is AM1.5G. The sphere is far smaller than the wavelength, and a value for a range is a mean over photon energy.", "The lowest plasmon is taken as the first energy at which ε₁ rises through zero with an ε₂ under 2, or under 5 if that zero is sharp. The strongest peak of energy loss can lie far higher.", "The remaining notes are on the crystal's structure and ground state.", "A measured crystal that otherwise matches it is reported with a distortion to a lower symmetry, which the calculated one lacks.", "A real form can lie above another if it is made at high pressure or temperature. DFT can also misrank two forms, as r²SCAN puts rutile above anatase, and hcp Co above bcc."], "caution": "The crystal's structure or ground state is in some doubt; see the notes after the results.", "structure": {"cell": {"a": 3.072}, "sites": [["Sb", "1a", 0, 0, 0]], "relaxed_in": "r²SCAN+rVV10", "starting_structure": "a calculated one from the Materials Project"}, "values": {"unscreened_plasma_energy_of_free_electrons_eV": 10.77, "lowest_plasmon_eV": 5.17, "interband_onset_eV": null, "reflectance_percent": {"450 nm": 94, "550 nm": 94, "633 nm": 93, "650 nm": 93}, "permittivity_at_633_nm": {"ε1": -41, "ε2": 9.5}, "interband_ε2": {"0.5 eV": 47, "0.75 eV": 23, "1 eV": 35, "1.25 eV": 62, "1.5 eV": 23, "2 eV": 7.4, "3 eV": 1.8, "5 eV": 0.48}, "plasmonic_quality_−ε1/ε2_at_633_nm": 4.3, "colour_CIELAB": {"L*": 97, "a*": 0, "b*": 0, "C*": 0}, "sunlight_absorbed_by_an_opaque_piece_percent": 7, "daylight_through_a_10_nm_film_percent": 18, "absorption_of_a_small_sphere_in_water_um2_per_um3": {"400 to 700 nm": 2.7, "700 to 1350 nm": 0.81}, "mean_interband_ε2_from_800_to_2500_nm": 40}, "ground_state": {"method": "r²SCAN+rVV10", "program": "dft", "energy_above_hull_meV_per_atom": 46, "magnetic_order": "none"}, "notes_on_the_results": {"notes": ["With the transitions between bands, the lowest plasmon lies at 5.17 eV, where the mean ε₁ rises through zero and ε₂, with the free electrons' part, is 0.60.", "Up to 8 eV, the mean ε₂ of the transitions between bands has local peaks of 59 at 0.6 eV, 69 at 1.2 eV and 9.8 at 6.3 eV. It is already over 1 at 0.3 eV, the lowest energy that is looked at, so no onset is given. But it falls under 1 higher up. Counting only energies below 5 eV, it stays there longest from 3.52 eV, and that stretch ends at 5.33 eV. A clear window, in which it stays under 1 just above the plasmon, is looked for only where the plasmon lies under 5 eV.", "Between 0.5 and 5 eV, a small sphere of it in water absorbs with its most prominent peak at 4.56 eV, where its cross-section for each volume is 908 μm² per μm³ and ε is −3.5 + 0.54i. The sphere's plasmon needs ε₁ near −3.5 and a small ε₂.", "The remaining notes are on the crystal's structure and ground state.", "The crystal's relaxation began in space group P2_1/m with 2 atoms in the primitive cell, and ended within 0.03 Å of the higher symmetry of space group Pm-3m.", "Another structure of this formula, a measured one (COD 9009655) in space group R-3m, whose strongest bonds, judged by their lengths, form layers, lies 45 meV per atom below the crystal."]}, "run_times": {"this_property": ["r²SCAN+rVV10 single point with independent-particle optics (1 atom, 2,048 k-points, 18 bands, k·p interpolation between the k-points): 10 s on 4 vCPUs (AMD EPYC)."]}}